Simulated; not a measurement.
{"formula": "MoCr4Pt", "space_group": "F-43m", "property": "orbital make-up of the electronic states", "method": {"name": "r²SCAN, with Löwdin's projections of the states", "program": "our DFT code", "known_error": "In our tests on 61 crystals, our DFT code and VASP agreed within 0.05 eV on a centre and 1 point on a share nine times in ten, but another choice of orbitals often changes a share by 10 to 60% of itself, and typically moves a centre by 0.1 eV, or by 0.3 for an early metal's d and 0.7 for a metal's p."}, "notes": ["Our DFT code projects the states on free atoms' orbitals, made orthogonal by Löwdin's method, and our own script averages over energy, so counts and shares are approximate.", "A shell's centre is the mean energy of the middle 80% of its filled states, over all its element's atoms, and its marks are the means around their 10% and 90% points. Its count includes its share of the bonds, so a formally empty shell has one too.", "Energies are from the Fermi level, and states are counted down to −12 eV, or −17 for Mo 4d and Cr 3d. A shell may have gaps between its marks, so its centre is a mean and needn't be a level. Weight in a distant band can pull a mark far out, and the centre too.", "Densities of states are of both spins, and are converged to about 5%, except beside narrow peaks and in dips. Those at the Fermi level are averaged over about 0.1 eV, so beside a steep edge they take in its tail.", "The rest of the states lies in shells that aren't named, such as most elements' outer s, or in no orbital, as between the atoms. Most metals' empty p shells aren't projected on, so their neighbours' counts and shares take in part of that weight.", "These states are calculated without spin–orbit coupling, which would split Pt 5d."], "caution": "The crystal's structure or ground state is in some doubt; see the notes after the results.", "values": {"filled_shells": {"Mo 4d": {"electrons_per_atom": 5.3, "centre_eV": -2.29, "lower_mark_eV": -5.1, "upper_mark_eV": -0.4}, "Cr 3d": {"electrons_per_atom": 5.1, "centre_eV": -2.25, "lower_mark_eV": -4.6, "upper_mark_eV": -0.6}, "Pt 5d": {"electrons_per_atom": 8.8, "centre_eV": -4.22, "lower_mark_eV": -5.4, "upper_mark_eV": -1.4}}, "states_at_the_fermi_level_per_eV_per_atom": 1.0, "mean_states_per_eV_per_atom_in_ranges_from_the_fermi_level": {"−1.5 to 0 eV": 1.07, "−0.3 to 0 eV": 0.93, "0 to 0.3 eV": 0.77, "0 to 1.5 eV": 1.06}, "shares_at_the_fermi_level_percent": {"Cr 3d": 61, "Mo 4d": 22, "Pt 5d": 11, "the rest": 7}, "states_at_the_fermi_level_per_eV_per_atom_of_its_element": {"Mo 4d": 1.3, "Cr 3d": 0.92, "Pt 5d": 0.63}}, "structure": {"cell": {"a": 6.737}, "sites": [["Mo", "4a", 0, 0, 0], ["Cr", "16e", 0.6265, 0.6265, 0.6265], ["Pt", "4c", 0.25, 0.25, 0.25]], "relaxed_in": "r²SCAN", "starting_structure": "a calculated one from the Alexandria database"}, "ground_state": {"method": "r²SCAN", "program": "our DFT code", "energy_above_hull_meV_per_atom": 313, "magnetic_order": "antiferromagnetic"}, "notes_on_the_results": {"notes": ["Within 1.5 eV of the Fermi level the density of states, per eV and atom and averaged over about 0.1 eV, is highest (1.66) at +1.15 eV. Within 1.5 eV of the Fermi level it is lowest (0.58) at +0.45 eV.", "The remaining notes are on the crystal's structure and ground state.", "DFT often gives a metal weak moments that the real one lacks, so this one's may not be real.", "In its magnetic order, a distortion strains the crystal by up to 0.8%, which is averaged out in the structure that is given."]}, "run_times": {"this_property": ["Our DFT code, r²SCAN single point with density of states (6 atoms, 11×11×11 k-mesh, 19×19×19 k-mesh for the density of states, spin-polarised): 1.9 min on 16 vCPUs (AMD EPYC)."]}}